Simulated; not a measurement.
{"material": "amorphous Al₇₆Si₁₆Y₈ oxide", "family": "silicate glasses and oxynitrides", "design": {"base": "Al", "second": "Si", "second_percent": 16, "third": "Y", "third_percent": 8, "fourth": null, "fourth_percent": 0, "nitrogen": 0}, "nominal_atomic_percent": {"Al": 29.46, "O": 61.24, "Si": 6.2, "Y": 3.1}, "method": "One cell of this glass, which learned potentials quenched from the melt and DFT then relaxed. One cell's values scatter about the glass's. Springs kept the hot anions from pairing. So fast a quench leaves more disorder than a real glass has, and the composition may really crystallise or unmix. VASP then calculated the cells in r²SCAN+rVV10 at one k-point, without spin. A cell counts as relaxed if no force is over 0.15 eV/Å. A learned potential proposes how the ions follow a strain or a field, and directions in which it slides are pinned. That can leave one cell's modulus a fifth too high. The moduli are Voigt's averages, an upper bound. Neighbours are counted within 1.32 times the cation's usual distance to its three nearest anions, and their means are over the cations. The mean bond length averages each kind of bond's median. The formation energy is from the elements' crystals and molecules, whose runs had their own cutoff and k-meshes, with no correction. The electrons' responses are plain r²SCAN's. The spectrum is of independent electrons on a finer mesh, with the empty bands raised by HSE06's shift. Tauc's line is fitted where α is 30,000 to 200,000 per cm, and no gap is given where it ends well below the cells' lowest transitions. The index is at 633 nm, from ε∞ in a finite field, with that spectrum's dispersion.", "check_against_measurements": {"summary": "Against measurements on dense films and bulk glasses of oxides and oxynitrides, this method's mean error, and its root-mean-square error in a change, were: density 1% low and 5% (45 cases); Young's modulus 18% low and 21% (29 cases); index 1% high and 3% (34 cases); dielectric constant κ 3% low and 37% (76 cases); Tauc gap 13% low and 23% (31 cases, and 1 with no value). Over amorphous materials of all sorts, they were 1% high and 2% for 50 bond lengths, and 1% high and 13% for 53 coordination numbers. No formation energy or thermal conductivity was compared.", "properties": {"density": {"bar": "met", "least_change_taken_as_resolved": "12%"}, "Young's modulus": {"bar": "missed, with an error in a change of 21% (23% among films), against a bar of 11% and 64% for predicting no change", "least_change_taken_as_resolved": "26%"}, "refractive index": {"bar": "missed, with an error in a change of 4.1% among films, against a bar of 3.5% and 19% for predicting no change", "least_change_taken_as_resolved": "7%"}, "dielectric constant κ": {"bar": "missed, with an error in a change of 37% (45% among films), against a bar of 15% and 90% for predicting no change", "least_change_taken_as_resolved": "45%"}, "Tauc gap": {"bar": "missed, with an error in a change of 23%, against a bar of 9% and 39% for predicting no change", "least_change_taken_as_resolved": "26%"}, "mean bond length": {"bar": "missed, with an error in a change of 2.7% among films, against a bar of 2% and 22% for predicting no change", "least_change_taken_as_resolved": "4%"}, "mean coordination number": {"bar": "missed, with an error in a change of 13% (15% among films), against a bar of 10% and 69% for predicting no change", "least_change_taken_as_resolved": "17%"}}}, "atoms_in_the_cell": {"Al": 29, "O": 60, "Si": 6, "Y": 3}, "density_g_per_cm3": 3.341, "youngs_modulus_gpa": 144.955, "mean_coordination": 4.737, "mean_bond_length_angstrom": 1.86, "formation_energy_ev_per_atom": -3.254, "bulk_modulus_gpa": 107.603, "shear_modulus_gpa": 56.824, "failures": [], "structure_from_the_learned_potential": {"cubic_cell_side_angstrom": 10.275, "positions_angstrom": {"Al": [[3.453, 3.905, 9.594], [10.204, 0.17, 5.157], [2.633, 6.818, 8.843], [8.344, 4.431, 10.168], [8.904, 5.166, 5.547], [1.255, 9.841, 0.382], [0.962, 6.789, 0.736], [1.036, 2.037, 8.783], [5.079, 8.909, 7.625], [9.801, 6.171, 8.283], [0.991, 6.009, 3.516], [4.957, 3.379, 7.055], [4.692, 8.892, 3.676], [2.687, 7.96, 5.843], [8.873, 8.747, 9.685], [4.614, 0.974, 2.248], [1.256, 8.715, 3.45], [3.824, 0.913, 9.27], [0.789, 3.714, 0.938], [8.647, 9.967, 2.513], [7.845, 8.818, 7.05], [5.718, 2.833, 0.474], [7.516, 7.678, 4.322], [6.886, 0.943, 8.616], [5.704, 6.151, 5.589], [4.02, 8.428, 0.449], [8.909, 1.443, 0.465], [0.191, 7.789, 6.39], [6.854, 7.682, 1.566]], "O": [[4.467, 1.469, 0.537], [9.475, 3.136, 0.247], [0.303, 8.387, 0.055], [3.268, 1.653, 3.152], [7.992, 9.856, 8.531], [8.783, 3.503, 5.714], [1.834, 7.488, 7.392], [1.175, 1.284, 4.491], [4.882, 5.031, 4.248], [3.825, 9.24, 6.445], [5.151, 0.257, 4.128], [1.826, 3.277, 9.808], [10.045, 5.969, 6.565], [3.383, 3.732, 6.175], [2.916, 9.8, 10.065], [9.083, 0.891, 6.168], [5.21, 7.119, 1.242], [5.018, 1.815, 6.156], [8.355, 5.352, 8.721], [2.373, 5.063, 4.018], [2.498, 1.317, 8.063], [0.78, 7.397, 2.407], [5.708, 7.705, 4.496], [10.076, 2.65, 7.79], [5.962, 2.224, 2.27], [6.401, 7.708, 7.328], [7.348, 2.24, 7.527], [7.748, 3.923, 2.949], [7.137, 1.788, 4.56], [4.359, 7.901, 8.964], [2.99, 8.622, 4.043], [4.591, 9.438, 1.941], [3.7, 5.422, 8.846], [5.763, 4.935, 6.97], [3.759, 6.453, 5.886], [6.598, 9.97, 6.282], [1.539, 10.166, 2.175], [1.087, 9.451, 6.002], [6.635, 4.356, 0.148], [9.907, 9.588, 3.644], [9.34, 7.919, 8.003], [9.651, 5.364, 3.843], [1.1, 7.326, 4.822], [7.573, 6.569, 2.771], [2.711, 7.197, 0.494], [7.316, 8.919, 2.881], [0.892, 6.006, 9.376], [8.756, 9.941, 0.796], [0.913, 2.5, 2.149], [4.231, 3.967, 0.894], [9.188, 5.4, 1.189], [5.275, 0.156, 8.56], [0.331, 0.908, 9.956], [7.466, 6.094, 5.247], [1.461, 5.191, 1.674], [8.729, 8.36, 5.548], [8.504, 1.477, 2.395], [7.19, 1.734, 10.169], [4.621, 2.843, 8.743], [7.556, 7.663, 10.263]], "Si": [[6.063, 0.873, 5.346], [8.527, 5.283, 2.645], [1.707, 1.4, 2.938], [3.503, 4.979, 5.165], [7.342, 2.389, 3.094], [8.82, 2.352, 6.814]], "Y": [[6.031, 6.119, 8.933], [2.911, 0.935, 5.935], [3.827, 5.536, 2.143]]}}, "structure_relaxed_by_dft": {"cubic_cell_side_angstrom": 10.267, "positions_angstrom": {"Al": [[3.446, 3.911, 9.58], [10.182, 0.164, 5.154], [2.633, 6.819, 8.833], [8.337, 4.432, 10.155], [8.902, 5.166, 5.535], [1.254, 9.833, 0.388], [0.964, 6.781, 0.734], [1.036, 2.036, 8.78], [5.084, 8.906, 7.61], [9.797, 6.167, 8.272], [0.998, 6.001, 3.509], [4.956, 3.367, 7.055], [4.686, 8.879, 3.673], [2.686, 7.955, 5.839], [8.869, 8.745, 9.678], [4.617, 0.964, 2.257], [1.254, 8.711, 3.452], [3.82, 0.907, 9.271], [0.789, 3.715, 0.938], [8.635, 9.963, 2.511], [7.845, 8.81, 7.046], [5.703, 2.83, 0.476], [7.508, 7.674, 4.314], [6.877, 0.944, 8.609], [5.703, 6.134, 5.58], [4.021, 8.42, 0.444], [8.9, 1.446, 0.466], [0.193, 7.787, 6.381], [6.847, 7.68, 1.558]], "O": [[4.456, 1.464, 0.548], [9.463, 3.138, 0.256], [0.298, 8.381, 0.063], [3.273, 1.637, 3.176], [7.991, 9.856, 8.522], [8.786, 3.504, 5.703], [1.836, 7.484, 7.384], [1.156, 1.282, 4.489], [4.882, 5.004, 4.259], [3.826, 9.237, 6.434], [5.174, 0.246, 4.102], [1.821, 3.28, 9.798], [10.04, 5.969, 6.555], [3.371, 3.72, 6.189], [2.911, 9.788, 10.059], [9.063, 0.89, 6.161], [5.209, 7.103, 1.228], [5.005, 1.81, 6.15], [8.351, 5.344, 8.703], [2.367, 5.056, 4.026], [2.497, 1.314, 8.066], [0.802, 7.392, 2.406], [5.698, 7.687, 4.483], [10.059, 2.641, 7.792], [5.958, 2.217, 2.269], [6.401, 7.699, 7.319], [7.332, 2.245, 7.522], [7.73, 3.932, 2.937], [7.129, 1.801, 4.567], [4.364, 7.904, 8.954], [2.983, 8.639, 4.047], [4.58, 9.418, 1.936], [3.699, 5.424, 8.83], [5.762, 4.923, 6.96], [3.763, 6.449, 5.877], [6.586, 9.958, 6.281], [1.536, 10.161, 2.175], [1.079, 9.445, 5.999], [6.631, 4.348, 0.155], [9.896, 9.577, 3.638], [9.338, 7.918, 7.994], [9.646, 5.365, 3.835], [1.109, 7.322, 4.818], [7.577, 6.575, 2.761], [2.71, 7.191, 0.482], [7.304, 8.913, 2.876], [0.892, 6.003, 9.367], [8.745, 9.938, 0.794], [0.921, 2.501, 2.146], [4.219, 3.967, 0.89], [9.188, 5.405, 1.177], [5.272, 0.157, 8.553], [0.332, 0.91, 9.956], [7.463, 6.089, 5.234], [1.461, 5.186, 1.678], [8.721, 8.354, 5.541], [8.502, 1.483, 2.394], [7.177, 1.731, 10.163], [4.622, 2.839, 8.748], [7.557, 7.653, 10.25]], "Si": [[6.055, 0.872, 5.341], [8.525, 5.283, 2.636], [1.708, 1.399, 2.942], [3.496, 4.964, 5.174], [7.337, 2.393, 3.096], [8.805, 2.354, 6.808]], "Y": [[6.027, 6.111, 8.928], [2.893, 0.933, 5.932], [3.836, 5.531, 2.15]]}}, "run_times": ["melt and quench on the learned potential PET-MAD-S 1.6 (with VASP's single points, to correct its pressure), 6 runs (98 to 101 atoms): 2,218 to 7,025 s each on 4 vCPUs (AMD EPYC, Intel Xeon).", "r²SCAN+rVV10 relaxation in VASP, 6 runs (98 to 101 atoms): 264 to 440 s each on 16 vCPUs (AMD EPYC, Intel Xeon).", "r²SCAN response to a field in VASP, 4 runs (98 atoms): 652 to 938 s each on 16 vCPUs (AMD EPYC, Intel Xeon).", "r²SCAN+rVV10 force constants in VASP, 4 runs (98 atoms): 330 to 690 s each on 16 vCPUs (AMD EPYC, Intel Xeon).", "r²SCAN+rVV10 elastic constants in VASP, 6 runs (98 to 101 atoms): 651 to 964 s each on 16 vCPUs (AMD EPYC, Intel Xeon).", "HSE06 levels in VASP, 4 runs (98 atoms): 141 to 178 s each on 16 vCPUs (AMD EPYC).", "r²SCAN optical spectrum in VASP, 4 runs (98 atoms): 259 to 585 s each on 16 vCPUs (AMD EPYC, Intel Xeon)."]}